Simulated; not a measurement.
{"formula": "NbSe3", "space_group": "P2_1/m", "property": "surface energy and work function", "of": {"face": "(1 0 0)", "terminations": ["Se, with Se at 1.67 Å, Nb at 1.97 Å, Se at 3.35 Å, Se at 3.57 Å and Se at 4.51 Å beneath it as cut", "Se, with Se at 0.11 Å, Nb at 1.66 Å, Se at 2.35 Å, Se at 2.89 Å, Se at 3.62 Å, Se at 4.02 Å and Nb at 4.32 Å beneath it as cut"]}, "method": {"name": "r²SCAN+rVV10 on a slab", "program": "dft", "known_error": "In our r²SCAN tests, work functions were 0.2 eV too low on average and up to 0.7 (37 faces of 16 crystals), and five elements' mean surface energies within 21% of measurement; compounds' are untested."}, "notes": ["The surface stress is rough: in our test on one face of a metal, it went from 0.8 to 1.9 N/m with the mesh and the thickness.", "Layers, chains or molecules can stay where the learned potential left them, with forces under the limit, so the outer atoms' moves are unsure.", "The cut isn't flat, but goes round some atoms.", "The slab's two sides differ, so its energy and stress are their means, and any pair of numbers is in the order of the terminations.", "The slab is bare and stoichiometric. A learned potential (PET-OMat) chose its cut and starting positions, from which r²SCAN+rVV10 relaxed it, with its middle held. A reconstruction may have been missed, and no other thickness was tried."], "values": {"mean_surface_energy_J_per_m2": 0.42, "work_function_eV": [5.46, 4.36], "mean_tensile_surface_stress_averaged_over_directions_N_per_m": 0.3, "outer_atoms_move_out_from_slab_middle_A": [{"Se": -0.45}, {"Se": -0.02}]}, "structure": {"cell": {"a": 10.087, "b": 3.495, "c": 15.586, "beta": 108.17}, "sites": [["Nb", "2e", 0.0351, 0.25, 0.3825], ["Nb", "2e", 0.3338, 0.25, 0.0389], ["Nb", "2e", 0.3886, 0.25, 0.7066], ["Se", "2e", 0.1235, 0.25, 0.5671], ["Se", "2e", 0.406, 0.25, 0.2241], ["Se", "2e", 0.4619, 0.25, 0.906], ["Se", "2e", 0.5807, 0.25, 0.4124], ["Se", "2e", 0.7551, 0.25, 0.586], ["Se", "2e", 0.7784, 0.25, 0.2518], ["Se", "2e", 0.8281, 0.25, 0.0754], ["Se", "2e", 0.8394, 0.25, 0.9254], ["Se", "2e", 0.934, 0.25, 0.7368]], "relaxed_in": "r²SCAN+rVV10", "starting_structure": "a measured one from the Crystallography Open Database", "slab": {"atoms": 48, "thickness_A": 19.2, "surface_cell": {"a": 3.49, "b": 15.59, "gamma": 90.0}}}, "ground_state": {"method": "r²SCAN+rVV10", "program": "dft", "energy_above_hull_meV_per_atom": 0, "magnetic_order": "none"}, "notes_on_the_results": {"notes": ["The cut breaks 3.7 Nb–Se (2.75 to 2.96 Å) bonds per nm², besides 1.8 Se–Se (2.94 Å) contacts, for the two new faces together.", "Another cut of this face gives 0.33 J/m², as the mean of its two sides."]}, "run_times": {"this_property": ["The learned potential PET-OMat, first guess at the structure, which DFT may not use (24 atoms): 11 s on 4 vCPUs (AMD EPYC).", "The learned potential PET-OMat, screening and relaxations of candidate slabs, 3 runs (at most 112 atoms): from 65 s (1 face) to 5.9 min (12 faces) on 16 vCPUs (AMD EPYC), summing to 11 min.", "r²SCAN+rVV10 relaxation in a fixed cell, 5 runs (cell with vacuum): from 76 s (24 atoms, 44 k-points, 6 steps) to 8.4 min (48 atoms, 33 k-points, 7 steps) on 16 vCPUs, summing to 15 min.", "r²SCAN+rVV10 single point, 8 runs: from 60 s (24 atoms, 448 k-points) to 2.3 min (48 atoms, 64 k-points, cell with vacuum) on 16 vCPUs (AMD EPYC), summing to 11 min.", "Together these used 9.9 vCPU-hours.", "These runs were for 5 cuts of its faces together."]}}